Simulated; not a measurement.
{"formula": "Zr5Ge3", "space_group": "P6_3/mcm", "property": "optical response and colour of a metal", "method": {"name": "r²SCAN", "program": "dft", "known_error": "In our tests on 21 metals, its reflectance near 633 nm missed the measured one by 4 percentage points in the median, but by 19 to 28 in copper, TiN and AuAl₂, and in an earlier test by 38 in VN."}, "notes": ["The spectrum is that of independent particles, without local fields or spin–orbit coupling. The free electrons' damping isn't calculated, but taken as 0.1 eV. The transitions between bands are smeared by 0.1 eV, and their lifetimes, which would smooth peaks and dips, are left out.", "A reflectance is a flat surface's at normal incidence, and the colour is that of its mirror reflection in daylight. They and ε are means over polarisations. The film is free-standing and has that mean ε, and the sunlight is AM1.5G. The sphere is far smaller than the wavelength, and a value for a range is a mean over photon energy.", "The lowest plasmon is taken as the first energy at which ε₁ rises through zero with an ε₂ under 2, or under 5 if that zero is sharp. The strongest peak of energy loss can lie far higher. Over 8 eV ε₁ often grazes zero, so the plasmon can be many eV wide, and another zero could have counted. Its energy hasn't been tested against measurement."], "values": {"unscreened_plasma_energy_of_free_electrons_eV": 2.81, "least_unscreened_plasma_energy_over_polarisations_eV": 2.38, "polarisation_of_plasmon_and_onset": "along c", "lowest_plasmon_eV": 17.8, "interband_onset_eV": null, "reflectance_percent": {"450 nm": 51, "550 nm": 49, "633 nm": 53, "650 nm": 54}, "permittivity_at_633_nm": {"ε1": 3.3, "ε2": 23}, "interband_ε2": {"0.5 eV": 46, "0.75 eV": 33, "1 eV": 23, "1.25 eV": 21, "1.5 eV": 22, "2 eV": 21, "3 eV": 13, "5 eV": 12}, "colour_CIELAB": {"L*": 76, "a*": 3, "b*": 0, "C*": 3}, "sunlight_absorbed_by_an_opaque_piece_percent": 48, "daylight_through_a_10_nm_film_percent": 24, "width_of_hyperbolic_range_eV": 0.0, "absorption_of_a_small_sphere_in_water_um2_per_um3": {"400 to 700 nm": 14, "700 to 1350 nm": 5.0}, "mean_interband_ε2_from_800_to_2500_nm": 27}, "structure": {"cell": {"a": 8.085, "c": 5.613}, "sites": [["Zr", "4d", "1/3", "2/3", 0], ["Zr", "6g", 0.2541, 0, 0.25], ["Ge", "6g", 0.6126, 0, 0.25]], "relaxed_in": "r²SCAN", "starting_structure": "a calculated one from the Materials Project"}, "ground_state": {"method": "r²SCAN", "program": "dft", "energy_above_hull_meV_per_atom": 0, "magnetic_order": "none"}, "notes_on_the_results": {"notes": ["The free electrons' plasma energy is 2.81 eV (2.4 across c and 3.5 along c). The plasmon is given for light polarised along c, where the crystal conducts best. That polarisation's ε₁ first rises through zero at 1.20 eV, but with an ε₂ of 20 that is too damped to count as a plasmon. The lowest zero that is sharp, or has little loss, is the plasmon at 17.80 eV.", "Up to 8 eV, the mean ε₂ of the transitions between bands has a local peak of 13 at 5.3 eV. For light polarised along c, the ε₂ of the transitions between bands is already over 1 at 0.3 eV, the lowest energy that is looked at, so no onset is given. A clear window, in which it stays under 1 just above the plasmon, is looked for only where the plasmon lies under 5 eV.", "At 633 nm, depending on the polarisation, it reflects 50% across c and 58% along c, a contrast of 8 points.", "The absorption of a small sphere of it in water has no strong, clear peak between 0.5 and 5 eV, but rises to 35 μm² per μm³ by 5 eV. The sphere's plasmon needs ε₁ near −3.5 and a small ε₂.", "From 2.60 eV to 3.41 eV, ε₁ is negative for one polarisation and positive for another, and that is the widest of several such stretches. But to count as hyperbolic it has to be larger in size than ε₂ in both, and no such range is 0.05 eV wide. Within that stretch it comes nearest at 3.08 eV, where ε is 1.6 + 11i across c and −1.8 + 13i along c."]}, "run_times": {"this_property": ["r²SCAN single point with independent-particle optics (16 atoms, 216 k-points, 142 empty bands): 26 min on 4 vCPUs (AMD EPYC)."]}}